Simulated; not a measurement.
{"formula": "Zr2CoH5", "space_group": "P4/ncc", "property": "magnetocrystalline anisotropy and orbital moments", "method": {"name": "r²SCAN with spin–orbit coupling, in the projected form, by second variation, summed by tetrahedra, without the spins' canting", "program": "dft", "known_error": "On 20 ferromagnetic metals in our tests, given their measured structures and orders, it had the measured easy direction for 16 and the anisotropy constant within a factor of two for 10, but another order can reverse its sign. r²SCAN has no unique form for spins that can tilt. On 60 random magnets with small cells, in the DFT code but with smearing, older PAW data and coarser k-meshes, the spin–orbit part in its multicollinear form, which we trust less, differed from the projected form's by a median of 21%, and had the other sign for 6."}, "notes": ["The anisotropy field is 2K/M, the magnetic hardness is √(K/μ₀M²), and the bound on the energy product is for a coercivity as large as that field.", "The anisotropy is for 0 K, and includes the dipolar energy. We haven't tested the orbital moments against measurements.", "The remaining notes are on the crystal's structure and ground state.", "r²SCAN can give a metal moments that are too large, or that the real one lacks, and can choose the wrong order."], "structure": {"origin_choice": 2, "cell": {"a": 6.859, "c": 5.701}, "sites": [["Zr", "8f", 0.0885, 0.9115, 0.25], ["Co", "4c", 0.25, 0.25, 0.014], ["H", "4b", 0.75, 0.25, 0], ["H", "16g", 0.0347, 0.1641, 0.0699]], "relaxed_in": "r²SCAN", "starting_structure": "a measured one, of the deuterated compound, from the Crystallography Open Database"}, "values": {"anisotropy_constant_MJ_per_m3": 0.077, "anisotropy_energy_meV_per_magnetic_atom": 0.032, "easy_axis": "c", "direction_is_clear_of_the_k_point_error": true, "anisotropy_field_T": 0.85, "magnetic_hardness_parameter": 1.36, "bound_on_the_energy_product_kJ_per_m3": 10, "spin_magnetisation_T": 0.23, "orbital_moments_μB": {"spins along c": {"Zr": 0.006, "Co": 0.046}, "spins along a": {"Zr": 0.0, "Co": 0.053}}}, "ground_state": {"method": "r²SCAN", "program": "dft", "energy_above_hull_meV_per_atom": 43, "magnetic_order": "ferromagnetic"}, "notes_on_the_results": {"notes": ["Spin–orbit coupling is added to the collinear state by second variation. In r²SCAN the spin moments within atomic spheres are Co 1.08 μB.", "The easy axis is c. Spins at right angles to it, along a, cost 0.0320 meV per magnetic atom more, so K = 0.077 MJ/m³, to within about 0.005 from the k-points and how they are summed.", "In meV per magnetic atom, the energy along a less that along c is made of +0.0312 from spin–orbit coupling in second variation with smearing, +0.0010 from removing the smearing and −0.0001 from the dipolar fields between the atoms (without a sample's shape). Half the change in each element's spin–orbit energy is Zr −0.0016, Co +0.0304, H +0.0000. That splits what two elements cause together equally between them, and would add up to the first part if second order were exact.", "Orbital moments are means over a site's atoms, projected on orthogonalised (Löwdin) atomic orbitals, in second variation, and positive where parallel to the atom's spin.", "The dipolar part is summed over the spin density of the run without spin–orbit coupling. It leaves out each atom's field on itself, taking an atom to be all the points that lie nearest to it. With touching spheres as the atoms, it would be +0.0070 meV per magnetic atom, in place of −0.0001.", "In its projected form, r²SCAN sees the spin density only along the direction that is being tested, so a tilt of the spins away from that direction has no exchange field. Symmetry lets the spins cant when they lie along some of these directions. The projected form leaves out the energy of that canting, which can exceed the whole anisotropy, and reverse its sign.", "The finest k-mesh has 1,792 points. The directions' energies are summed on it by tetrahedra, which have no smearing but converge more slowly with the k-mesh. The density, the spin and orbital moments and the elements' shares have a Gaussian smearing of 0.1 eV. The PAW data and the cutoff, of 561 eV, are the defaults of the DFT code."]}, "run_times": {"this_property": ["r²SCAN single point (32 atoms, 224 k-points, spin-polarised): 37 s on 8 vCPUs (Intel Xeon).", "NumPy and SciPy, dipolar sum over the spin density: 17 s on 8 vCPUs (Intel Xeon).", "r²SCAN single point with force-theorem magnetic anisotropy, continued from the converged state (32 atoms, 224 k-points, 1,792-point k-mesh for the non-self-consistent bands, spin-polarised): 5.0 min on 8 vCPUs (Intel Xeon).", "Together these used 47 vCPU-minutes."]}}